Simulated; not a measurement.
{"formula": "Sc3CrFe8", "space_group": "R3m", "property": "relaxed structure and formation energy", "method": {"name": "r²SCAN", "program": "dft", "known_error": "On magnetic metals in our tests, it missed measured formation enthalpies by 0.08 eV per atom and volumes by 2% on average. Its competing phases and elements may have used any of our builds. Put on one zero, their energies agreed within 0.13 meV per atom in nine of ten, but about one magnetic run in fifty ended in another state."}, "notes": ["A learned potential took the relaxation's first steps, and DFT finished it. No distortion of lower symmetry was looked for, except any that an order of spins or orbitals brings, so the crystal may be unstable against one.", "The hull is built from a list of measured and predicted phases of these elements, in the same method. Most of those were relaxed by a learned potential and then loosely by DFT, which in a few left the potential's cell as it was.", "In our tests the cohesive energies of 22 transition metals missed by 0.4 eV per atom on average, and a compound carries its elements' errors in proportion.", "The states at the Fermi level are averaged over about 0.1 eV.", "A label such as Sc1 counts that element's sites, in the structure's order.", "Our list of phases has no other structure of this formula, so none was compared.", "r²SCAN puts the magnetic metals Cr, Fe and Co too low in energy beside many of their compounds, so one that has been made can seem unstable, most of all where that element is among its competing phases. In our tests, the formation energies of CoSb, Co₂P, Zr₂Co, HfCo₂, FeGe, FeSi and Cr₃Si lay about 0.1 to 0.2 eV per atom above measured ones, but those of Pt's alloys with Cr or Fe (CrPt₃, FePt, FePt₃ and Fe₃Pt) lay about as far below.", "r²SCAN can give a metal moments that are too large, or that the real one lacks, and can choose the wrong order."], "structure": {"cell": {"a": 4.949, "c": 24.188}, "sites": [["Sc", "3a", 0, 0, 0], ["Sc", "3a", 0, 0, 0.1255], ["Sc", "3a", 0, 0, 0.5019], ["Cr", "3a", 0, 0, 0.6259], ["Fe", "3a", 0, 0, 0.3136], ["Fe", "3a", 0, 0, 0.8138], ["Fe", "9b", 0.1663, 0.8337, 0.898], ["Fe", "9b", 0.1661, 0.8339, 0.396]], "relaxed_in": "r²SCAN", "before_relaxation": {"source": "a calculated one from the Alexandria database", "space_group": "R3m", "cell": {"a": 4.852, "c": 23.758}, "sites": [["Sc", "3a", 0, 0, 0], ["Sc", "3a", 0, 0, 0.1276], ["Sc", "3a", 0, 0, 0.5059], ["Cr", "3a", 0, 0, 0.6279], ["Fe", "3a", 0, 0, 0.3148], ["Fe", "3a", 0, 0, 0.8152], ["Fe", "9b", 0.1665, 0.8335, 0.9], ["Fe", "9b", 0.1677, 0.8323, 0.3968]]}}, "values": {"formation_energy_eV_per_atom": -0.085, "energy_above_hull_meV_per_atom": 39, "cohesive_energy_eV_per_atom": 4.49, "band_gap_eV": 0.0, "states_at_fermi_level_per_eV_per_atom": 0.79, "unenhanced_sommerfeld_coefficient_mJ_per_K2_per_mol_of_atoms": 1.85, "density_g_per_cm3": 6.15, "volume_Å3_per_atom": 14.25, "magnetic_order": "ferrimagnetic", "kind_of_order_is_decided_in_this_method": true, "net_moment_μB_per_formula_unit": 12.43, "dimensions_of_bonding": 3, "is_polar": true, "nearest_neighbours_Å": {"Fe–Fe": 2.45, "Sc–Fe": 2.85, "Cr–Fe": 2.88}, "neighbours": {"Sc1": "12 Fe (3 at 2.85 and 9 at 2.90 Å), 3 Cr at 3.02 Å and 1 Sc at 3.04 Å", "Sc2": "12 Fe (3 at 2.90, 6 at 2.91 and 3 at 2.93 Å) and 4 Sc at 3.04 Å", "Sc3": "12 Fe (9 at 2.90 and 3 at 2.93 Å), 1 Cr at 3.00 Å and 3 Sc at 3.04 Å", "Cr": "12 Fe (9 at 2.88 and 3 at 2.90 Å) and 4 Sc (1 at 3.00 and 3 at 3.02 Å)", "Fe1": "6 Fe at 2.45 Å, 3 Sc at 2.90 Å and 3 Cr at 2.90 Å [icosahedron]", "Fe2": "6 Fe (3 at 2.49 and 3 at 2.50 Å) and 6 Sc at 2.90 Å [icosahedron]", "Fe3": "6 Fe at 2.45 to 2.49 Å, 4 Sc (1 at 2.85, 2 at 2.90 and 1 at 2.93 Å) and 2 Cr at 2.88 Å [icosahedron]", "Fe4": "6 Fe at 2.45 to 2.50 Å, 1 Cr at 2.88 Å and 5 Sc (2 at 2.90, 2 at 2.91 and 1 at 2.93 Å) [icosahedron]"}, "lowest_mixture_of_other_formulas": [{"formula": "ScFe2", "space_group": "Fd-3m", "share_of_atoms": 0.477, "formation_energy_eV_per_atom": -0.164, "structure_is_from": "the Materials Project"}, {"formula": "Sc6Fe23", "space_group": "Fm-3m", "share_of_atoms": 0.439, "formation_energy_eV_per_atom": -0.105, "structure_is_by_analogy": true}, {"formula": "Cr", "share_of_atoms": 0.083}], "energy_above_that_mixture_meV_per_atom": 39}, "notes_on_the_results": {"notes": ["The formation energy is relative to hcp Sc (ferromagnetic in r²SCAN, unlike the real metal; the moments lower that metal by about 40 meV per Sc atom), antiferromagnetic bcc Cr and ferromagnetic bcc Fe."]}, "run_times": {"relaxation_and_ground_state": ["The learned potential PET-OMat, first guess at the structure, which DFT may not use (12 atoms): 10 s on 4 vCPUs (AMD EPYC).", "r²SCAN single point, 4 runs (12 atoms, spin-polarised): from 26 s (64 k-points) to 44 s (256 k-points, light settings) on 4 vCPUs (AMD EPYC), summing to 2.4 min.", "r²SCAN relaxation, 4 runs (12 atoms, 256 k-points, spin-polarised): from 26 s (5 steps) to 64 s (6 steps) on 16 vCPUs, summing to 3.0 min.", "r²SCAN single point, 21 runs (12 atoms, 256 k-points, light settings): from 15 s to 37 s (both of those: spin-polarised) on 4 vCPUs (AMD EPYC), summing to 8.4 min.", "r²SCAN single point, 44 runs (spin-polarised): from 10 s (24 atoms, 128 k-points, light settings) to 86 s (12 atoms, 256 k-points, light settings) on 16 vCPUs, summing to 21 min.", "r²SCAN single point with band energies (12 atoms, 500 k-points, bands at 150 k-points, spin-polarised): 33 s on 16 vCPUs (AMD EPYC).", "Together these used 7.3 vCPU-hours."]}}